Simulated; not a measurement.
{"formula": "Ba3NiSb2O9", "space_group": "P-3m1", "property": "Mössbauer parameters", "of": {"nucleus": "121Sb"}, "method": {"name": "r²SCAN", "program": "dft", "known_error": "In our tests its isomer shifts missed 16 measured ones by 0.5 mm/s on average, and its quadrupole couplings missed 83 measured ones of various elements, three of them Sb's, by 10% in the median."}, "notes": ["The parameters are for atoms at rest. Velocities are for the γ ray of 37.13 keV. They are calculated without the U, on the structure and in the magnetic order that r²SCAN+U gave. The coupling is eQVzz, for the ground level's tabulated quadrupole moment Q of −543 mb (Stone, IAEA, INDC(NDS)-0833, 2021).", "The hyperfine field rests on the calculated magnetic order, leaves out its orbital and dipolar parts, and isn't given as a value. At Sb in Pd₂MnSb it was 15% too large (Phys. Rev. C 13, OSTI 7362589).", "The isomer shift is against InSb, from the density at the nucleus by a straight line that is fitted to the measured shifts of 16 sites. In our tests that line put InSb itself at +0.47 mm/s, and not at zero. How well it ranks similar crystals hasn't been tested.", "Spin–orbit coupling is left out, which can move the gradients at and beside Sb. In our tests it moved some heavy elements' by next to nothing, and Bi's in Bi₂Se₃ by over half.", "The gradients are those of the magnetic state, whose order, uneven filling of the orbitals or slight distortion can give a site a gradient or an asymmetry that the structure's symmetry forbids.", "The remaining notes are on the crystal's structure and ground state.", "In our tests on oxides of divalent Mn or Ni, the gap in r²SCAN with a U was mostly too narrow, by up to 1.8 eV.", "r²SCAN+U can choose the wrong magnetic order, or give one to a crystal that really has none."], "caution": "The crystal's structure or ground state is in some doubt; see the notes after the results.", "values": {"sites": {"Sb": {"isomer_shift_mm_per_s": 7.66, "quadrupole_coupling_mm_per_s": -2.01, "Vzz_1e21_V_per_m2": 4.59, "asymmetry": 0.06, "Vzz_axis": "along c", "contact_hyperfine_field_T": null}}}, "structure": {"cell": {"a": 5.762, "c": 7.093}, "sites": [["Ba", "1a", 0, 0, 0], ["Ba", "2d", "1/3", "2/3", 0.345], ["Ni", "1b", 0, 0, 0.5], ["Sb", "2d", "1/3", "2/3", 0.8274], ["O", "3e", 0.5, 0, 0], ["O", "6i", 0.1703, 0.8297, 0.6766]], "relaxed_in": "r²SCAN+U (U = 2.4 eV on Ni)", "starting_structure": "a calculated one from the Alexandria database"}, "ground_state": {"method": "r²SCAN+U", "program": "dft", "energy_above_hull_meV_per_atom": 0, "magnetic_order": "antiferromagnetic"}, "notes_on_the_results": {"notes": ["At Sb the calculation gives a contact hyperfine field of size 11.1 T.", "By Löwdin's projections, Sb's valence shell holds 0.95 s and 1.78 p electrons, of which the p orbital along the axis of Vzz holds 0.59 electrons, and the two across it 0.60 each on average. These counts move charge from anions to cations, so they compare only between sites with like neighbours, and to about 0.03 electron. In our tests an imbalance of under 0.2 electron followed the gradient poorly. In a few test crystals an s electron was worth about −19 mm/s of shift, and a p electron +1.", "The remaining notes are on the crystal's structure and ground state.", "A non-collinear magnetic order, of which none was calculated, is likely to be lower."]}, "run_times": {"this_property": ["r²SCAN single point, 2 runs (30 atoms, spin-polarised): 10 s (24 k-points) and 27 s (108 k-points) on 16 vCPUs (AMD EPYC).", "r²SCAN single point with electric field gradients (30 atoms, 108 k-points, spin-polarised): 52 s on 16 vCPUs (AMD EPYC).", "r²SCAN single point (30 atoms, 108 k-points, spin-polarised): 70 s on 16 vCPUs (AMD EPYC).", "Together these used 42 vCPU-minutes."]}}